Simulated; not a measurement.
{"formula": "K3LaEr2Se6", "space_group": "C2/m", "property": "refractive index and optical absorption", "method": {"name": "r²SCAN+rVV10 by independent particles, moved to HSE06's gap, without excitons, local fields, phonons or spin–orbit coupling", "program": "our DFT code", "known_error": "We have no test with 4f electrons held in the core, and in our tests on 54 other crystals with direct gaps over 1.2 eV, it missed the refractive index measured below the gap by 3% on average."}, "notes": ["The 4f electrons of Er are held in the core, so every transition from or to them is missing, and the real crystal can absorb light below these onsets. r²SCAN+rVV10 misplaces the f levels of La, so the transitions from or to them are unreliable.", "The onsets share the error of HSE06's gap. In our tests on six semiconductors with 4f electrons in the core, HSE06's gap was narrower than the measured one, mostly an edge of absorption, by 0.35 eV on average and by up to 0.6.", "Coordinates of k are in the reciprocal axes of the conventional cell.", "The remaining notes are on the crystal's structure and ground state.", "Er is calculated as trivalent, with its 4f electrons held in the core, so their moment and levels are left out. Its PAW file is pslibrary's, regenerated with an added f projector that was set by agreement with VASP.", "The gap in r²SCAN+rVV10 is usually too narrow, but the 4f levels that are left out, above all Pr's and Tb's, can really lie inside a wide gap, and make the real one narrower still."], "structure": {"cell": {"a": 7.318, "b": 12.681, "c": 7.937, "beta": 107.96}, "sites": [["K", "2a", 0, 0, 0], ["K", "4g", 0, 0.3363, 0], ["La", "2d", 0, 0.5, 0.5], ["Er", "4h", 0, 0.167, 0.5], ["Se", "4i", 0.2216, 0, 0.7082], ["Se", "8j", 0.2437, 0.3261, 0.709]], "relaxed_in": "r²SCAN+rVV10", "starting_structure": "a calculated one from the Alexandria database"}, "values": {"refractive_index_at_long_wavelengths": 2.26, "electronic_permittivity": 5.13, "refractive_index_at_589_nm": 2.4, "refractive_index_at_589_nm_by_polarisation": {"perpendicular to the ab plane": 2.29, "along b": 2.46, "along a": 2.46}, "birefringence_at_long_wavelengths": 0.124, "birefringence_at_589_nm": 0.168, "abbe_number": 12, "onset_of_direct_absorption_at_1_per_μm_eV": 3.44, "onset_above_band_gap_eV": 0.6, "onset_of_direct_absorption_at_10_per_μm_eV": 3.62, "direct_absorption_at_589_nm_per_μm": 0, "efficiency_of_an_ideal_solar_cell_0.5_μm_thick_by_direct_absorption_percent": 1.3}, "ground_state": {"method": "r²SCAN+rVV10", "program": "our DFT code", "energy_above_hull_meV_per_atom": 9, "magnetic_order_without_4f_moments": "none"}, "notes_on_the_results": {"notes": ["Every transition is moved up by 0.49 eV, which makes the least direct gap 3.27 eV, as in HSE06. The band gap in HSE06 is 2.83 eV, and without phonons nothing is absorbed between the two.", "The transition across r²SCAN+rVV10's least direct gap, at a point near k = (0, 0.85, 0), is forbidden or nearly so: its Kane energy 2|p|²/m is under 0.01 eV. The first transition at that point whose mean Kane energy is 1 eV or more lies 0.33 eV higher.", "Some polarisation reaches 1 per μm at 3.43 eV, and at 3.56 eV all of them do, a spread of 0.13 eV. The first polarisation lies at 8° from a and the last nearly perpendicular to the ab plane, 78° apart.", "Up to 10 eV, the mean ε₂, smoothed by 0.1 eV, has peaks of 7.8 at 4.1 eV, 5.0 at 5.7 eV, 7.8 at 6.6 eV and 8.1 at 7.6 eV.", "Sunlight (AM1.5G) offers 2.8 mA/cm² above the band gap of 2.83 eV, of which a film 500 nm thick on a mirror, with no reflection at its front, absorbs 0.6 by direct transitions. With only the radiative loss of a perfect absorber with that gap, a film's efficiency would be 1.3%. With so indirect a gap a real film also absorbs with a phonon's help, as silicon does, and could be far more efficient."]}, "run_times": {"this_property": ["Our DFT code, HSE06 single point with band energies (12 atoms, 30 k-points, bands at 6 k-points): 2.1 min on 16 vCPUs (AMD EPYC).", "Our DFT code, r²SCAN+rVV10 single point with independent-particle optics (12 atoms, 60 k-points, 30-point k-mesh for the optics, 162 bands, k·p interpolation between the k-points): 2.7 min on 4 vCPUs (Intel Xeon).", "Our DFT code, r²SCAN+rVV10 single point with independent-particle optics (12 atoms, 60 k-points, 1 k-point for the optics, 49 empty bands): 72 s on 4 vCPUs (Intel Xeon).", "Together these used 49 vCPU-minutes."]}}